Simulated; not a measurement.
{"material": "Al0.75Sc0.25N with Gd on 4.17% of the cation sites, stress-free", "wanted": "its permittivity, stiffness and piezoelectric constants", "series": ["Wurtzites with 2 Gd on cation sites, in a cell of 48 formula units, stress-free: the host changes", "Al0.75Sc0.25N with 2 X on cation sites, in a cell of 48 formula units, stress-free: the element X changes", "Al0.75Sc0.25N with n Gd on cation sites, in a cell of 48 formula units, stress-free: the number n changes"], "method": "Plane-wave PAW DFT in our DFT code, at 0 K, in a neutral periodic cell of 48 formula units, Al34Sc12Gd2N48, with a smooth cutoff centred at 570 eV (510 in HSE06). Structures were searched with the learned potential PET-MAD, and relaxed on the forces of r²SCAN+rVV10. The cations are in one fixed quasi-random arrangement. The cell's a and c are relaxed, and it keeps its hexagonal shape. The 4f shell of Gd is held in the core. Values in r²SCAN, PBEsol, LDA and HSE06 are each relaxed again in that functional, on its own lattice. Gaps are between the last filled and the first empty level on four k-points that include Γ, after a search for lower electronic states. Optical permittivities and Born charges are by perturbation theory, on k-points that our DFT code refines. The ions' harmonic response, the stiffness and the Berry phases are by finite differences on the k-point (¼, ¼, ¼), and in HSE06 on those four points.", "definitions": "Permittivities are relative and at fixed strain, stiffnesses are at fixed field, and piezoelectric constants are the proper ones. All are those of one domain, with no part from moving walls, hopping defects or a change of phase. Axis 3 is c, from a cation to the anion that it bonds along c, and the tensors are averaged about it. d33f = e33/C33 and e31f = e31 − e33·C13/C33 are a clamped film's, kt² = e33²/(e33² + ε₀·ε33·C33), and the sound speed is the longitudinal one at open circuit. The effective polar frequency is that at which one vibration with all the Born charges' strength would give the ions' part of the permittivity. The shifts are means along axis 3, for a field or a strain along it, and linearity is tested only there. Coordinations are Hoppe's effective ones.", "known_errors": ["Mean errors of r²SCAN+rVV10 against measurements at room temperature, with marks that were set beforehand: undoped wurtzites' stiffness, 5% on 15 values (mark 10%); undoped wurtzites' piezoelectric constants, 17% on 6 values (mark 20%); undoped wurtzites' static permittivity, 8% on 5 values (mark 15%); AlScN's stiffness, 5% on 14 values (mark 10%) and 8% on 6 changes with doping (mark 50%); AlScN's piezoelectric constants e, 10% on 11 values (mark 20%) and 22% on 2 changes with doping (mark 50%); AlScN's piezoelectric constants d, 13% on 7 values (mark 30%); d33 in wurtzite alloys other than AlScN, 57% on 4 values (mark 30%), which misses; their gain in d33, 37% on 6 changes with doping (mark 50%); AlN alloys' coupling, 36% on 7 values (mark 30%) and 65% on 2 changes with doping (mark 50%), which misses; AlN alloys' sound speed, 6% on 5 values (mark 7%) and 20% on 3 changes with doping (mark 50%); AlN alloys' static permittivity, 19% on 8 values (mark 20%); wurtzites' optical permittivity, 12% on 11 values (mark 10%) and 37% on 5 changes with doping (mark 50%), which misses.", "For AlN and its alloys alone, the sizes were off by these amounts: static permittivity −35 to +15% (9 values); constants e −13 to +24% (14 values); constants d −22 to +28% (9 values); coupling −4 to +94% (7 values); stiffness −16 to +14% (19 values); optical permittivity −6 to −3% (3 values).", "Most alloys' measured values are films' or resonators', and laboratories differ by up to about half, so that error may not all be the method's. Strained films, GaN's piezoelectric constants and hosts other than AlN, GaN and ZnO weren't checked against measurements.", "Against denser k-meshes, in three alloys, the semilocal permittivities, stiffnesses and e33 moved by 0.2% at most, and the shears' e by under 2%.", "In 8 polar cells VASP, along our DFT code's patterns of shifts, differed on average by 12.6% in the ions' part of ε33, 1.2% in e33 and 0.3% in C33.", "In 12 nitride alloys, the standard deviation between two or three quasi-random arrangements was 0 to 8% in e33, 1 to 12% in d33f and 0 to 5% in ε33."], "phases": {"wurtzite": {"static_permittivity_33": {"r²SCAN+rVV10": 12.48, "r²SCAN": 12.52, "PBEsol": 13.35, "LDA": 13.12, "HSE06": 12.39}, "static_permittivity_11": {"r²SCAN+rVV10": 9.46, "r²SCAN": 9.5, "PBEsol": 10.01, "LDA": 9.83, "HSE06": 9.28}, "optical_permittivity_33": {"r²SCAN+rVV10": 5.13, "r²SCAN": 5.11, "PBEsol": 5.62, "LDA": 5.55, "HSE06": 4.9}, "optical_permittivity_11": {"r²SCAN+rVV10": 4.96, "r²SCAN": 4.94, "PBEsol": 5.39, "LDA": 5.34, "HSE06": 4.73}, "e33_C_per_m2": {"r²SCAN+rVV10": 2.19, "r²SCAN": 2.11, "PBEsol": 2.32, "LDA": 2.44, "HSE06": 2.21}, "e31_C_per_m2": {"r²SCAN+rVV10": -0.71, "r²SCAN": -0.68, "PBEsol": -0.73, "LDA": -0.77, "HSE06": -0.7}, "e15_C_per_m2": {"r²SCAN+rVV10": -0.31, "r²SCAN": -0.29, "PBEsol": -0.31, "LDA": -0.33, "HSE06": -0.29}, "d33_pm_per_V": {"r²SCAN+rVV10": 14.9, "r²SCAN": 14.1, "PBEsol": 18.7, "LDA": 19.5, "HSE06": 15.3}, "d31_pm_per_V": {"r²SCAN+rVV10": -5.7, "r²SCAN": -5.4, "PBEsol": -7.1, "LDA": -7.4, "HSE06": -5.8}, "d15_pm_per_V": {"r²SCAN+rVV10": -3.1, "r²SCAN": -2.9, "PBEsol": -3.4, "LDA": -3.4, "HSE06": -2.9}, "d33f_pm_per_V": {"r²SCAN+rVV10": 8.95, "r²SCAN": 8.61, "PBEsol": 10.57, "LDA": 10.77, "HSE06": 9.17}, "e31f_C_per_m2": {"r²SCAN+rVV10": -1.85, "r²SCAN": -1.76, "PBEsol": -2.07, "LDA": -2.22, "HSE06": -1.87}, "thickness_coupling_kt2_percent": {"r²SCAN+rVV10": 15.0, "r²SCAN": 14.1, "PBEsol": 17.2, "LDA": 18.4, "HSE06": 15.6}, "C33_GPa": {"r²SCAN+rVV10": 244, "r²SCAN": 245, "PBEsol": 220, "LDA": 226, "HSE06": 241}, "C11_GPa": {"r²SCAN+rVV10": 312, "r²SCAN": 311, "PBEsol": 294, "LDA": 308, "HSE06": 314}, "C12_GPa": {"r²SCAN+rVV10": 146, "r²SCAN": 142, "PBEsol": 143, "LDA": 152, "HSE06": 144}, "C13_GPa": {"r²SCAN+rVV10": 128, "r²SCAN": 125, "PBEsol": 126, "LDA": 134, "HSE06": 128}, "C44_GPa": {"r²SCAN+rVV10": 99, "r²SCAN": 99, "PBEsol": 92, "LDA": 96, "HSE06": 101}, "sound_speed_along_c_km_per_s": {"r²SCAN+rVV10": 8.85, "r²SCAN": 8.84, "PBEsol": 8.5, "LDA": 8.59, "HSE06": 8.82}, "gap_eV": {"r²SCAN+rVV10": 3.73, "r²SCAN": 3.76, "PBEsol": 3.27, "LDA": 3.24, "HSE06": 4.64}, "lattice_constants_A": {"r²SCAN+rVV10": [3.25, 5.034], "r²SCAN": [3.253, 5.048], "PBEsol": [3.256, 5.023], "LDA": [3.231, 4.973], "HSE06": [3.252, 5.032]}, "what_explains_them_in_r²SCAN+rVV10": {"c_over_a": 1.549, "mean_u": 0.3917, "least_and_most_buckling_of_a_column_A": [0.25, 0.65], "volume_per_cation_site_A3": 23.02, "density_g_per_cm3": 3.672, "by_element": {"Al": {"coordination": 4.0, "bond_A": 1.905, "bader_charge_e": 2.49, "born_charge_11_33_e": [2.62, 2.72], "shift_against_N_pm_per_MV_per_cm": 0.26, "shift_against_N_pm_per_percent_of_strain": 0.97}, "Sc": {"coordination": 4.0, "bond_A": 2.081, "bader_charge_e": 1.88, "born_charge_11_33_e": [3.02, 3.27], "shift_against_N_pm_per_MV_per_cm": 0.46, "shift_against_N_pm_per_percent_of_strain": 2.19}, "Gd": {"coordination": 4.0, "bond_A": 2.228, "bader_charge_e": 1.87, "born_charge_11_33_e": [3.26, 3.36], "shift_against_N_pm_per_MV_per_cm": 0.36, "shift_against_N_pm_per_percent_of_strain": 2.01}, "N": {"coordination": 3.7, "bond_A": 1.938, "bader_charge_e": -2.31, "born_charge_11_33_e": [-2.74, -2.88]}}, "largest_shear_stress_that_the_held_shape_leaves_GPa": 0.5, "effective_polar_frequency_11_33_per_cm": [607, 498], "ions'_part_of_the_permittivity_33": {"linear": 7.36, "between fields of ±1 MV/cm": 7.34}, "with_the_ions_clamped": {"e33_C_per_m2": -0.52, "C33_GPa": 378}, "ions'_part_of_e33_C_per_m2": {"linear": 2.7, "between strains of ±0.5%": 2.71}}}}, "changes": {"from": "AlN with Sc on 25% of the cation sites, stress-free", "the wurtzite phase's static permittivity along c": {"r²SCAN+rVV10": 0.51, "r²SCAN": 0.54, "PBEsol": 0.55, "LDA": 0.54, "HSE06": 0.53, "methods_agree_on_the_sign": "yes"}, "the wurtzite phase's e33, in C/m²": {"r²SCAN+rVV10": -0.06, "r²SCAN": -0.06, "PBEsol": -0.04, "LDA": -0.05, "HSE06": -0.06, "methods_agree_on_the_sign": "yes"}, "the wurtzite phase's d33 with its plane clamped, in pm/V": {"r²SCAN+rVV10": -0.11, "r²SCAN": -0.05, "PBEsol": 0.02, "LDA": -0.07, "HSE06": -0.03, "methods_agree_on_the_sign": "too close to tell"}, "the wurtzite phase's thickness coupling kt², in %": {"r²SCAN+rVV10": -1.1, "r²SCAN": -0.9, "PBEsol": -0.8, "LDA": -1.1, "HSE06": -1.0, "methods_agree_on_the_sign": "yes"}, "the wurtzite phase's C33, in GPa": {"r²SCAN+rVV10": -4, "r²SCAN": -6, "PBEsol": -4, "LDA": -4, "HSE06": -5, "methods_agree_on_the_sign": "yes"}}, "r²SCAN+rVV10_structure_of_the_wurtzite_phase": {"cell_A": [[9.749, 0.0, 0.0], [0.0, 11.257, 0.0], [0.0, 0.0, 10.069]], "fractional_positions": {"Al": "0.9987 0.0043 0.0008; 0.1621 0.2507 0.0015; 0.0016 0.1614 0.2513; 0.1642 0.4046 0.2500; 0.9951 0.9994 0.5013; 0.1530 0.2531 0.5020; 0.9966 0.1597 0.7511; 0.1627 0.4154 0.7544; 0.0003 0.4938 0.0026; 0.1621 0.9249 0.2553; 0.9997 0.4997 0.5087; 0.1591 0.7549 0.5165; 0.9949 0.6678 0.7508; 0.1625 0.9233 0.7486; 0.3324 0.1748 0.2632; 0.5016 0.4108 0.2560; 0.5106 0.2496 0.4999; 0.3326 0.4953 0.0085; 0.5017 0.7494 0.9963; 0.5062 0.9233 0.2571; 0.5096 0.7537 0.5060; 0.5015 0.9149 0.7466; 0.8359 0.2440 0.0081; 0.6660 0.1613 0.2580; 0.6727 0.9969 0.5043; 0.8346 0.2399 0.4987; 0.6741 0.1551 0.7458; 0.6635 0.5041 0.0073; 0.8329 0.7524 0.9934; 0.8323 0.9258 0.2533; 0.6699 0.5052 0.5007; 0.8325 0.7520 0.5111; 0.6694 0.6757 0.7539; 0.8401 0.9162 0.7484", "Sc": "0.1642 0.7550 0.9774; 0.3307 0.0025 0.0073; 0.5046 0.2524 0.0005; 0.3329 0.9969 0.4826; 0.3290 0.1678 0.7336; 0.4999 0.4177 0.7444; 0.3366 0.6748 0.2431; 0.3282 0.4953 0.4848; 0.3375 0.6645 0.7396; 0.6726 0.9942 0.9932; 0.8317 0.4079 0.2433; 0.6641 0.6764 0.2435", "Gd": "0.0029 0.6729 0.2483; 0.8322 0.4084 0.7473", "N": "0.9998 0.0020 0.1923; 0.1660 0.2432 0.1938; 0.9999 0.1614 0.4395; 0.1457 0.4098 0.4367; 0.0011 0.9997 0.6895; 0.1429 0.2566 0.6905; 0.9982 0.1690 0.9436; 0.1662 0.4151 0.9455; 0.0126 0.4843 0.1862; 0.1802 0.7760 0.1798; 0.9981 0.6668 0.4716; 0.1468 0.9095 0.4425; 0.0182 0.5105 0.6953; 0.1544 0.7591 0.7101; 0.9845 0.6550 0.9450; 0.1561 0.9334 0.9341; 0.3342 0.0082 0.2279; 0.5019 0.2464 0.2099; 0.3303 0.1859 0.4564; 0.5173 0.4119 0.4457; 0.3332 0.9871 0.6918; 0.5197 0.2410 0.6890; 0.3235 0.1756 0.9416; 0.5006 0.4285 0.9512; 0.3316 0.4845 0.2051; 0.4989 0.7714 0.1831; 0.3320 0.6836 0.4620; 0.5188 0.9113 0.4436; 0.3192 0.4880 0.6878; 0.5148 0.7573 0.6923; 0.3448 0.6564 0.9534; 0.4961 0.9066 0.9338; 0.6660 0.0035 0.2015; 0.8325 0.2294 0.1959; 0.6688 0.1605 0.4454; 0.8338 0.4135 0.4645; 0.6697 0.9927 0.6969; 0.8350 0.2192 0.6818; 0.6816 0.1694 0.9338; 0.8291 0.4125 0.9765; 0.6522 0.4985 0.1939; 0.8251 0.7743 0.1782; 0.6716 0.6694 0.4499; 0.8345 0.9155 0.4455; 0.6577 0.5227 0.6865; 0.8338 0.7532 0.6995; 0.6682 0.6682 0.9472; 0.8511 0.9117 0.9348"}}, "run_times": ["one phase's search with PET-MAD, and its r²SCAN+rVV10 relaxations in our DFT code, 2 runs (96 atoms): 156 to 214 s each on 8 vCPUs (AMD EPYC).", "r²SCAN+rVV10 relaxations and responses to fields and strains, for 1 phase, in our DFT code (96 atoms): 677 s on 16 vCPUs (AMD EPYC).", "the phases relaxed again in r²SCAN, in our DFT code, with steps from PET-MAD (96 atoms): 32 s on 8 vCPUs (AMD EPYC).", "r²SCAN relaxations and responses to fields and strains, for 1 phase, in our DFT code (96 atoms): 634 s on 16 vCPUs (AMD EPYC).", "the phases relaxed again in PBEsol, in our DFT code, with steps from PET-MAD (96 atoms): 43 s on 8 vCPUs (AMD EPYC).", "PBEsol relaxations and responses to fields and strains, for 1 phase, in our DFT code (96 atoms): 376 s on 16 vCPUs (AMD EPYC).", "the phases relaxed again in LDA, in our DFT code, with steps from PET-MAD (96 atoms): 44 s on 8 vCPUs (AMD EPYC).", "LDA relaxations and responses to fields and strains, for 1 phase, in our DFT code (96 atoms): 258 s on 16 vCPUs (AMD EPYC).", "HSE06 relaxations and responses to fields and strains, for 1 phase, in our DFT code (96 atoms): 128 s on one H200."]}